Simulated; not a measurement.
{"material": "Al(001) on TiSi(001) (FeB structure)", "family": "metal films on ceramics with which they would react", "design": {"metal": "Al(001)", "substrate": "TiSi(001)"}, "interface": "Al(001) on TiSi(001) (FeB structure)", "metal_structure": "fcc", "model": "A clean film on a clean face, at 0 K. It is strained to a common cell with at least six of its atoms to a layer, and never to a smaller one or a multiple of that, even where the two lattices match, so it usually meets the face at many different sites. The work of adhesion is the work to part them, or twice the metal's surface energy if that is less. The contact angle follows from it by the Young–Dupré equation.", "method": "r²SCAN+rVV10 with PAW at 450 eV, in the DFT code. The learned potential PET-MAD searched for the face's reconstruction and the film's placing, and DFT relaxed the lowest that it found, with the ceramic's lower half held and the film's outer layers rigid. There is no dipole correction. Each material's crystal and surface energy, and an insulator's band edges, were calculated once beforehand, and aren't among this design's timed runs.", "check_against_measurements": {"summary": "This method failed its check. On 45 pairs that would react, changes in the work of adhesion were 1.3 J/m² from those of liquid drops, mostly read at second hand, where 0.45 was allowed and predicting none gives 0.94. Under half of the large changes had the right sign. The drops' works were divided by 0.78, for temperature. A real drop lies on the products of its reaction, while this film lies on the unreacted crystal. The angle was not scored, and the height and any barrier are unchecked.", "properties": {}}, "caution": "Some of these results are doubtful; see the notes after them.", "work_of_adhesion_J_per_m2": 2.33, "work_to_part_J_per_m2": 2.33, "work_to_part_before_sides_relax_J_per_m2": 2.89, "work_to_part_by_PET_MAD_J_per_m2": 2.05, "given_back_as_sides_relax_J_per_m2": {"film": 0.34, "ceramic": 0.22}, "contact_angle_degrees": 18, "metal_surface_energy_J_per_m2": 1.2, "ceramic_surface_energy_mean_of_both_faces_J_per_m2": 2.23, "first_layer_above_highest_ceramic_atom_angstrom": 1.72, "first_layer_to_nearest_ceramic_atom": {"Al–Ti": {"least_angstrom": 2.59, "mean_angstrom": 2.79, "film_atoms": 15, "film_atoms_near_the_least": 13, "near_means_within_angstrom": 0.35}, "Al–Si": {"least_angstrom": 2.46, "mean_angstrom": 2.69, "film_atoms": 15, "film_atoms_near_the_least": 11, "near_means_within_angstrom": 0.35}}, "in_the_top_angstrom_of_a_cell_of_the_bare_face": "2 Si and 1 Ti", "area_angstrom2": 117.7, "film_principal_strains": [0.029, -0.0416], "angle_as_laid_between_film_shortest_in_plane_bond_and_face_shortest_repeat_degrees": 28.2, "k_mesh": [4, 2, 1], "crystals": ["TiSi is indexed in Pnma, with a = 6.490 Å, b = 3.627 Å, c = 4.982 Å, as DFT relaxed it. It started from the Materials Project's entry mp-7092, which PET-MAD relaxed first."], "structure_relaxed_by_PET_MAD": {"cell_angstrom": [[-6.49, 0.0, 0.0], [0.0, -18.137, 0.0], [0.0, 0.0, 27.728]], "elements": ["Ti", "Ti", "Ti", "Ti", "Ti", "Si", "Si", "Si", "Si", "Si", "Si", "Si", "Si", "Si", "Si", "Ti", "Ti", "Ti", "Ti", "Ti", "Ti", "Ti", "Ti", "Ti", "Ti", "Si", "Si", "Si", "Si", "Si", "Si", "Si", "Si", "Si", "Si", "Ti", "Ti", "Ti", "Ti", "Ti", "Ti", "Ti", "Ti", "Ti", "Ti", "Si", "Si", "Si", "Si", "Si", "Si", "Si", "Si", "Si", "Si", "Ti", "Ti", "Ti", "Ti", "Ti", "Ti", "Ti", "Ti", "Ti", "Ti", "Si", "Si", "Si", "Si", "Si", "Si", "Si", "Si", "Si", "Si", "Ti", "Ti", "Ti", "Ti", "Ti", "Al", "Al", "Al", "Al", "Al", "Al", "Al", "Al", "Al", "Al", "Al", "Al", "Al", "Al", "Al", "Al", "Al", "Al", "Al", "Al", "Al", "Al", "Al", "Al", "Al", "Al", "Al", "Al", "Al", "Al", "Al", "Al", "Al", "Al", "Al", "Al", "Al", "Al", "Al", "Al", "Al", "Al", "Al", "Al", "Al", "Al", "Al", "Al", "Al", "Al", "Al", "Al", "Al", "Al", "Al", "Al", "Al", "Al", "Al", "Al"], "positions_angstrom": [[-5.133, -13.601, 5.613], [-5.133, -9.974, 5.613], [-5.133, -6.347, 5.613], [-5.133, -2.719, 5.613], [-5.133, -17.229, 5.613], [-3.449, -11.788, 5.5], [-3.449, -8.161, 5.5], [-3.449, -4.533, 5.5], [-3.449, -0.906, 5.5], [-3.449, -15.415, 5.5], [-0.272, -11.788, 6.439], [-0.272, -8.161, 6.439], [-0.272, -4.533, 6.439], [-0.272, -0.906, 6.439], [-0.272, -15.416, 6.439], [-2.139, -13.602, 6.701], [-2.139, -9.974, 6.701], [-2.139, -6.347, 6.701], [-2.139, -2.72, 6.701], [-2.139, -17.229, 6.701], [-4.405, -11.789, 7.97], [-4.405, -8.161, 7.97], [-4.405, -4.534, 7.97], [-4.405, -0.906, 7.97], [-4.405, -15.416, 7.97], [-6.224, -13.602, 8.013], [-6.224, -9.975, 8.013], [-6.224, -6.348, 8.013], [-6.224, -2.72, 8.013], [-6.224, -17.23, 8.013], [-2.959, -13.603, 9.078], [-2.959, -9.975, 9.078], [-2.959, -6.348, 9.078], [-2.959, -2.72, 9.078], [-2.959, -17.23, 9.078], [-1.141, -11.789, 9.159], [-1.141, -8.162, 9.159], [-1.141, -4.534, 9.159], [-1.141, -0.907, 9.159], [-1.141, -15.416, 9.159], [-5.344, -13.59, 10.464], [-5.343, -9.974, 10.45], [-5.316, -6.368, 10.416], [-5.33, -2.721, 10.423], [-5.337, -17.231, 10.451], [-3.53, -11.782, 10.552], [-3.51, -8.165, 10.518], [-3.517, -4.539, 10.532], [-3.516, -0.91, 10.541], [-3.531, -15.413, 10.549], [-0.284, -11.778, 11.595], [-0.262, -8.154, 11.577], [-0.248, -4.584, 11.52], [-0.272, -0.894, 11.574], [-0.277, -15.404, 11.571], [-2.113, -13.594, 11.708], [-2.099, -9.964, 11.687], [-2.065, -6.35, 11.656], [-2.07, -2.746, 11.668], [-2.095, -17.235, 11.684], [-4.398, -11.714, 13.006], [-4.377, -8.167, 12.89], [-4.308, -4.513, 12.972], [-4.372, -0.98, 12.955], [-4.401, -15.447, 12.996], [-6.184, -13.577, 13.127], [-6.19, -9.96, 13.108], [-6.069, -6.316, 13.055], [-6.174, -2.784, 12.89], [-6.184, -17.229, 13.075], [-3.17, -13.56, 14.137], [-2.978, -9.769, 14.156], [-3.021, -6.412, 14.081], [-2.881, -2.738, 14.165], [-2.942, -17.423, 14.151], [-1.318, -11.755, 14.06], [-1.033, -8.048, 14.1], [-1.157, -4.597, 13.991], [-0.964, -1.02, 14.171], [-1.356, -15.374, 13.958], [-7.506, -9.824, 16.144], [-5.017, -8.576, 15.729], [-8.764, -7.323, 16.343], [-5.91, -12.068, 15.951], [-9.877, -11.39, 16.001], [-7.449, -17.043, 15.992], [-5.854, -14.867, 15.637], [-8.195, -13.574, 16.193], [-5.104, -18.157, 15.57], [-9.924, -15.672, 15.848], [-7.62, -21.55, 16.3], [-5.257, -20.91, 15.244], [-9.134, -19.223, 16.258], [-6.282, -24.171, 15.949], [-10.01, -22.877, 15.961], [-9.465, -9.22, 18.116], [-6.799, -7.891, 18.2], [-4.313, -6.713, 17.967], [-8.044, -11.572, 18.206], [-5.505, -10.283, 18.061], [-9.34, -15.087, 18.314], [-6.64, -13.954, 18.242], [-4.164, -12.717, 18.174], [-8.167, -17.573, 18.379], [-5.457, -16.386, 17.974], [-9.463, -21.21, 18.221], [-6.817, -19.97, 18.246], [-4.32, -18.801, 18.203], [-8.102, -23.615, 18.214], [-5.497, -22.37, 18.028], [-7.455, -9.708, 20.233], [-4.859, -8.499, 20.233], [-8.753, -7.29, 20.233], [-6.157, -12.127, 20.233], [-10.052, -10.918, 20.233], [-7.455, -15.754, 20.233], [-4.859, -14.545, 20.233], [-8.753, -13.336, 20.233], [-6.157, -18.172, 20.233], [-10.052, -16.963, 20.233], [-7.455, -21.8, 20.233], [-4.859, -20.591, 20.233], [-8.753, -19.381, 20.233], [-6.157, -24.218, 20.233], [-10.052, -23.009, 20.233], [-9.402, -9.104, 22.228], [-6.806, -7.895, 22.228], [-4.21, -6.686, 22.228], [-8.104, -11.522, 22.228], [-5.508, -10.313, 22.228], [-9.402, -15.15, 22.228], [-6.806, -13.94, 22.228], [-4.21, -12.731, 22.228], [-8.104, -17.568, 22.228], [-5.508, -16.359, 22.228], [-9.402, -21.195, 22.228], [-6.806, -19.986, 22.228], [-4.21, -18.777, 22.228], [-8.104, -23.613, 22.228], [-5.508, -22.404, 22.228]]}, "structure_relaxed_by_DFT": {"cell_angstrom": [[-6.49, 0.0, 0.0], [0.0, -18.137, 0.0], [0.0, 0.0, 27.728]], "elements": ["Ti", "Ti", "Ti", "Ti", "Ti", "Si", "Si", "Si", "Si", "Si", "Si", "Si", "Si", "Si", "Si", "Ti", "Ti", "Ti", "Ti", "Ti", "Ti", "Ti", "Ti", "Ti", "Ti", "Si", "Si", "Si", "Si", "Si", "Si", "Si", "Si", "Si", "Si", "Ti", "Ti", "Ti", "Ti", "Ti", "Ti", "Ti", "Ti", "Ti", "Ti", "Si", "Si", "Si", "Si", "Si", "Si", "Si", "Si", "Si", "Si", "Ti", "Ti", "Ti", "Ti", "Ti", "Ti", "Ti", "Ti", "Ti", "Ti", "Si", "Si", "Si", "Si", "Si", "Si", "Si", "Si", "Si", "Si", "Ti", "Ti", "Ti", "Ti", "Ti", "Al", "Al", "Al", "Al", "Al", "Al", "Al", "Al", "Al", "Al", "Al", "Al", "Al", "Al", "Al", "Al", "Al", "Al", "Al", "Al", "Al", "Al", "Al", "Al", "Al", "Al", "Al", "Al", "Al", "Al", "Al", "Al", "Al", "Al", "Al", "Al", "Al", "Al", "Al", "Al", "Al", "Al", "Al", "Al", "Al", "Al", "Al", "Al", "Al", "Al", "Al", "Al", "Al", "Al", "Al", "Al", "Al", "Al", "Al", "Al"], "positions_angstrom": [[-5.133, -13.601, 5.613], [-5.133, -9.974, 5.613], [-5.133, -6.347, 5.613], [-5.133, -2.719, 5.613], [-5.133, -17.229, 5.613], [-3.449, -11.788, 5.5], [-3.449, -8.161, 5.5], [-3.449, -4.533, 5.5], [-3.449, -0.906, 5.5], [-3.449, -15.415, 5.5], [-0.272, -11.788, 6.439], [-0.272, -8.161, 6.439], [-0.272, -4.533, 6.439], [-0.272, -0.906, 6.439], [-0.272, -15.416, 6.439], [-2.139, -13.602, 6.701], [-2.139, -9.974, 6.701], [-2.139, -6.347, 6.701], [-2.139, -2.72, 6.701], [-2.139, -17.229, 6.701], [-4.405, -11.789, 7.97], [-4.405, -8.161, 7.97], [-4.405, -4.534, 7.97], [-4.405, -0.906, 7.97], [-4.405, -15.416, 7.97], [-6.224, -13.602, 8.013], [-6.224, -9.975, 8.013], [-6.224, -6.348, 8.013], [-6.224, -2.72, 8.013], [-6.224, -17.23, 8.013], [-2.959, -13.603, 9.078], [-2.959, -9.975, 9.078], [-2.959, -6.348, 9.078], [-2.959, -2.72, 9.078], [-2.959, -17.23, 9.078], [-1.141, -11.789, 9.159], [-1.141, -8.162, 9.159], [-1.141, -4.534, 9.159], [-1.141, -0.907, 9.159], [-1.141, -15.416, 9.159], [-5.353, -13.59, 10.457], [-5.349, -9.969, 10.446], [-5.328, -6.366, 10.42], [-5.336, -2.723, 10.427], [-5.348, -17.233, 10.45], [-3.529, -11.781, 10.554], [-3.506, -8.164, 10.522], [-3.513, -4.541, 10.543], [-3.518, -0.912, 10.548], [-3.532, -15.413, 10.564], [-0.283, -11.771, 11.594], [-0.264, -8.164, 11.578], [-0.254, -4.58, 11.523], [-0.276, -0.897, 11.576], [-0.284, -15.402, 11.572], [-2.128, -13.584, 11.71], [-2.112, -9.965, 11.695], [-2.076, -6.355, 11.678], [-2.094, -2.744, 11.696], [-2.115, -17.239, 11.691], [-4.408, -11.715, 12.976], [-4.386, -8.174, 12.881], [-4.331, -4.51, 12.971], [-4.381, -0.98, 12.964], [-4.429, -15.442, 12.99], [-6.203, -13.574, 13.108], [-6.2, -9.962, 13.119], [-6.093, -6.328, 13.045], [-6.195, -2.777, 12.903], [-6.207, -17.225, 13.068], [-3.197, -13.549, 14.144], [-3.006, -9.787, 14.168], [-3.067, -6.408, 14.105], [-2.902, -2.745, 14.213], [-2.977, -17.399, 14.159], [-1.315, -11.755, 14.052], [-1.073, -8.053, 14.073], [-1.185, -4.606, 13.991], [-0.993, -1.005, 14.158], [-1.391, -15.363, 13.94], [-7.544, -9.797, 16.13], [-5.022, -8.574, 15.709], [-8.761, -7.277, 16.316], [-5.972, -12.052, 16.045], [-9.906, -11.41, 15.968], [-7.514, -17.012, 15.977], [-5.912, -14.85, 15.605], [-8.258, -13.582, 16.196], [-5.15, -18.079, 15.54], [-9.988, -15.622, 15.805], [-7.637, -21.546, 16.292], [-5.292, -20.868, 15.242], [-9.175, -19.202, 16.214], [-6.236, -24.136, 15.934], [-10.039, -22.862, 15.952], [-9.45, -9.194, 18.091], [-6.787, -7.883, 18.126], [-4.291, -6.703, 17.994], [-8.048, -11.56, 18.141], [-5.514, -10.276, 18.077], [-9.329, -15.115, 18.263], [-6.647, -13.931, 18.191], [-4.154, -12.731, 18.134], [-8.161, -17.578, 18.348], [-5.499, -16.371, 17.948], [-9.448, -21.186, 18.203], [-6.816, -19.955, 18.176], [-4.321, -18.78, 18.174], [-8.103, -23.613, 18.182], [-5.509, -22.37, 18.034], [-7.45, -9.714, 20.169], [-4.854, -8.505, 20.169], [-8.748, -7.296, 20.169], [-6.152, -12.133, 20.169], [-10.046, -10.924, 20.169], [-7.45, -15.76, 20.169], [-4.854, -14.551, 20.169], [-8.748, -13.342, 20.169], [-6.152, -18.178, 20.169], [-10.046, -16.969, 20.169], [-7.45, -21.806, 20.169], [-4.854, -20.596, 20.169], [-8.748, -19.387, 20.169], [-6.152, -24.224, 20.169], [-10.046, -23.015, 20.169], [-9.397, -9.11, 22.164], [-6.801, -7.901, 22.164], [-4.205, -6.692, 22.164], [-8.099, -11.528, 22.164], [-5.503, -10.319, 22.164], [-9.397, -15.155, 22.164], [-6.801, -13.946, 22.164], [-4.205, -12.737, 22.164], [-8.099, -17.574, 22.164], [-5.503, -16.364, 22.164], [-9.397, -21.201, 22.164], [-6.801, -19.992, 22.164], [-4.205, -18.783, 22.164], [-8.099, -23.619, 22.164], [-5.503, -22.41, 22.164]]}, "notes_on_the_results": {"warnings": ["The first layer's atoms have moved sideways against one another by 0.7 Å in rms, so that layer has turned or rearranged under the rest of the film, and the results are for that structure. In PET-MAD this placing takes 2.05 J/m² to part, against a median of 1.99 for all 16.", "By PET-MAD's energies of known phases, these two would react, by 0.03 eV an atom. This is their contact before any new phase has grown."]}, "run_times": ["search of a film's placings with PET-MAD (140 atoms): 168 s on 16 vCPUs (AMD EPYC).", "r²SCAN+rVV10 relaxation of a slab, 6 runs (60 to 140 atoms): 39 to 1,123 s each on 16 vCPUs (Intel Xeon)."]}